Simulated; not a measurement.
{"formula": "CaAl12O19", "space_group": "P6_3/mmc", "property": "surface energy and band edges", "of": {"face": "(1 0 -1 1)", "terminations": ["Ca, with 2 O at 0.14 Å, 3 O (out of 5 O) at 0.28 Å, 3 Al (out of Al3O2) at 0.61 Å, 2 Al (out of Al2O2) at 0.84 Å, AlO4 (out of Al2O4) at 1.25 Å and 2 O at 1.48 Å beneath it as cut", "Al (out of Al2O4), with 2 O (out of Al2O2) at 0.44 Å, 2 O (out of Al3O2) at 0.73 Å, 2 O (out of 5 O) at 1.01 Å and 2 Al at 1.42 Å beneath it as cut"]}, "method": {"name": "r²SCAN on a slab", "program": "dft"}, "notes": ["The cut isn't flat, but goes round some atoms.", "The cut breaks 16.1 Al–O (1.75 to 2.18 Å) and 5.6 Ca–O (2.70 to 2.78 Å) bonds per nm², for the two new faces together.", "The slab's two sides differ, so its energy and stress are their means, and any pair of numbers is in the order of the terminations.", "The slab is bare and stoichiometric. A learned potential (PET-OMat) chose its cut.", "The remaining notes are on the crystal's structure and ground state.", "The gap in r²SCAN is typically 20 to 30% too narrow, by our tests."], "caution": "Some of these results are doubtful; see the notes after them.", "structure": {"cell": {"a": 5.562, "c": 21.819}, "sites": [["Ca", "2c", "1/3", "2/3", 0.25], ["Al", "2a", 0, 0, 0], ["Al", "2b", 0, 0, 0.25], ["Al", "4f", "1/3", "2/3", 0.5283], ["Al", "4f", "1/3", "2/3", 0.6912], ["Al", "12k", 0.1683, 0.3366, 0.1095], ["O", "4e", 0, 0, 0.1501], ["O", "4f", "1/3", "2/3", 0.0546], ["O", "6h", 0.8184, 0.6368, 0.25], ["O", "12k", 0.155, 0.31, 0.5523], ["O", "12k", 0.4966, 0.9932, 0.1494]], "relaxed_in": "r²SCAN", "starting_structure": "a calculated one from the Materials Project", "slab": {"atoms": 320, "thickness_A": 23.5, "surface_cell": {"a": 5.56, "b": 22.52, "gamma": 82.9}}}, "values": {"mean_surface_energy_J_per_m2": null, "ionisation_energy_eV": null, "electron_affinity_eV": null}, "ground_state": {"method": "r²SCAN", "program": "dft", "energy_above_hull_meV_per_atom": 3, "magnetic_order": "none"}, "notes_on_the_results": {"notes": ["As cut, the slab has an electric field inside, from a polar cut or from charge that passes between its sides, and it wasn't relaxed. Another termination of this face needn't have one. Such a field tilts a slab's levels, and makes its energy depend on its thickness. So its figures are unreliable, and none is given as a value."], "on_the_method": {"known_error": "None applies, since it gives no value."}}, "run_times": {"this_property": ["The learned potential PET-OMat, first guess at the structure, which DFT may not use (64 atoms): 12 s on 4 vCPUs (AMD EPYC).", "The learned potential PET-OMat, screening and relaxations of candidate slabs, 10 runs: from 10 s (at most 128 atoms) to 12 min (at most 200 atoms, 4 faces) on 16 vCPUs (AMD EPYC), summing to 56 min.", "r²SCAN single point, 18 runs: from 27 s (192 atoms, 3 k-points, cell with vacuum) to 25 min (320 atoms, 30 k-points, cell with vacuum) on 16 vCPUs, summing to 1.7 h.", "r²SCAN single point, 4 runs (64 atoms): from 26 s (20 k-points) to 32 s (24 k-points) on 4 vCPUs (AMD EPYC), summing to 2.0 min.", "r²SCAN single point, 2 runs (320 atoms, 30 k-points, cell with vacuum): 19 to 20 min each on 32 vCPUs (AMD EPYC).", "r²SCAN relaxation in a fixed cell, 9 runs (cell with vacuum): from 68 s (192 atoms, 3 k-points, 7 steps) to 28 min (320 atoms, 14 k-points, 8 steps) on 16 vCPUs (AMD EPYC), summing to 60 min.", "r²SCAN single point with band energies, 2 runs (320 atoms, bands at 13 k-points, cell with vacuum): 7.3 min (4 k-points) and 11 min (30 k-points) on 16 vCPUs (AMD EPYC).", "r²SCAN single point with band energies (64 atoms, 16 k-points, bands at 1 k-point): 16 s on 4 vCPUs (AMD EPYC).", "r²SCAN single point with band energies (320 atoms, 30 k-points, bands at 12 k-points, cell with vacuum): 24 min on 32 vCPUs (AMD EPYC).", "HSE06 single point (64 atoms, 16 k-points): 20 s on 16 vCPUs (AMD EPYC).", "HSE06 single point, 2 runs (192 atoms, cell with vacuum): 2.0 h (3 k-points) and 2.8 h (4 k-points) on 32 vCPUs (Intel Xeon).", "Together these used 250 vCPU-hours.", "These runs were for 6 cuts of its faces together."]}}